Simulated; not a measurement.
{"title": "First ligand exchange, on GaAs(110), with one OH on each top Ga and one H on each top As: WF₆ binds at O–H and loses F as HF", "sort": "first ligand exchange", "process": "Steps of this sort occur in a precursor's half-cycle of atomic layer deposition. These molecules and this surface are one of many combinations that were calculated for comparison, and need not be a working process.", "equation": "O–H* + WF₆ → O–WF₅* + HF", "notation": "A star marks what is bound to the surface.", "surface": "GaAs(110), with one OH on each top Ga and one H on each top As", "molecules": ["WF₆, tungsten hexafluoride", "HF, hydrogen fluoride"], "series": [{"series": "on several surfaces: WF₆ binds at X–H and loses F as HF", "what_changes": "the surface", "here": "GaAs(110), with one OH on each top Ga and one H on each top As"}], "method": {"slab": "The slab was cut from the bulk crystal, with 5 atomic layers and the same ending on its back. That and the lowest 2 atomic layers are held. The best arrangements from annealing with the learned potential PET-MAD-S were at most 0.01 eV lower in DFT. The cell has r²SCAN+rVV10's own lattice constants. For this record DFT relaxed all but the 42 held atoms of the slab's 96 (Ga₃₀As₃₀H₂₄O₁₂), in a periodic cell of 11.98 by 11.30 Å at 90° (1.35 nm²) that is 27.5 Å high.", "dft": "Plane-wave PAW DFT in our DFT code, with a cutoff of 570 eV (around which the plane waves fade out), a 2×2 mesh of k-points shifted from Γ by 0.5 and 0.5 of a step, Gaussian smearing of 0.01 eV and a dipole correction. Each gas is one molecule in a box, at the same cutoff. Structures were converged on r²SCAN+rVV10's own forces, to 0.03 eV/Å unless a doubt says otherwise, by our optimiser, in which a learned potential only chooses the next point. Each energy is then a single point with a search for lower electronic states, magnetic ones included. The values in HSE06-D3(BJ), rev-vdW-DF2 and RPBE are such single points on r²SCAN+rVV10's structures, and not those methods' own minima or saddles. RPBE has no dispersion term, so can put a state that dispersion binds, as it does a large adsorbed molecule, far too high.", "search": "Paths were searched with the potential PET-MAD (PET-MAD-S 1.6, learned from r²SCAN without spin), with D3(BJ) added. From 4 choices of reacting atoms it relaxed 203 poses with the bonds half made, tried to climb from 32 of them to saddles, and drove the bonds from 20 other starts, and found 39 paths, repeats included. The choices were of these sorts: at an OH bonded to one Ga, with that group's own hydrogen; at an OH bonded to one Ga, with that group's own hydrogen, from a start that also touches an OH bonded to one Ga. A second learned potential made 155 further searches for saddles and relaxed 200 poses of the adsorbed gas. The path that is given began as the second potential's proposal. 8 of the lowest paths were then tried in DFT. The record gives one that runs downhill from the gas if there is one, and otherwise the lowest, preferring those without side reactions. Each saddle has a negative curvature in DFT, and was followed down on both sides. A lower path, or another reaction altogether, may exist. Any barrier between the gas and the path's start wasn't searched for in DFT.", "zero_point_terms": "They are harmonic, from the vibrations of 13 atoms at and around the reacting bonds, with all the others held. Each is for r²SCAN+rVV10's own states, and needn't suit a method whose value is between others.", "warnings": "The optimiser's points go through the program's interface for dynamics, which can warn of a trajectory's energy whenever the search jumps to an unrelated structure. A real change of electronic state at a given structure shows against its single point, and is then listed as a doubt."}, "known_errors": ["This sort of step missed our check against measurements. Against 4 measured apparent activation energies, of silanes with silica's OH and of water with Al–CH₃, with zero-point terms added, r²SCAN+rVV10 was off by 0.27 eV on average (31% of their mean size), and too low in 2. On the same structures the error was 0.26 eV (30%) in HSE06-D3(BJ), 0.28 eV (33%) in rev-vdW-DF2, 0.48 eV (56%) in RPBE. Of 5 differences over 0.3 eV between those cases, r²SCAN+rVV10 had the right sign in 3, and was off by 0.45 eV (55%) on average. One reference was measured in supercritical CO₂, and one is our slope through two measured rates. No barrier of a metal precursor, or on a nitride, was checked. As a rough test of energies, one molecule's ligand exchanges in r²SCAN+rVV10 released this share of a whole cycle's measured heat, which includes the film's condensation: 72% for Al₂O₃.", "In 97 random steps of this kind, searched with one potential, a second search with twice the tries found a path more than 0.1 eV lower, or one with no barrier, in 16, where barriers averaged 0.9 eV. Three slower ones hadn't ended, and neither search can find a mechanism that wasn't among its routes.", "On our structures, mostly of non-metals, VASP's single points repeated 133 of r²SCAN+rVV10's barriers to 0.008 eV on average (1% of their mean size), and 159 reaction energies to 0.012 eV (1%). A finer k-mesh moved such values by under 0.01 eV on average (under 1%), and by 0.17 eV at most.", "Energies are electronic ones, extrapolated to no smearing, with no zero-point, thermal or entropy terms and no spin–orbit coupling. They hold for this slab and coverage, and the slab's size wasn't varied for this case."], "reacting_bonds": {"site_and_mechanism": "at an OH bonded to one Ga, with that group's own hydrogen, from a start that also touches an OH bonded to one Ga (as the search began, since a pair that it drew together doesn't meet on the path)", "bonds_to_form": ["H66–F99", "W97–O65"], "bonds_to_break": ["O65–H66"], "pairs_that_the_search_drew_together": ["W97–O61"], "bonds_free_to_break_or_stay": ["W97–F99"]}, "outcome": "One saddle was found on the path.", "values": [{"quantity": "barrier", "definition": "The energy of the saddle less that of the path's start.", "eV": {"r²SCAN+rVV10": 0.99, "HSE06-D3(BJ)": 0.99, "rev-vdW-DF2": 0.91, "RPBE": 0.79}, "agreement": "The slab's 3 methods with dispersion span 0.08 eV, or 8% of r²SCAN+rVV10's value.", "zero_point_term_to_add_eV": {"r²SCAN+rVV10": -0.11}}, {"quantity": "saddle's energy from the gas", "definition": "The energy of the saddle less that of the reactants apart. It's negative where the saddle lies below the gas's level.", "eV": {"r²SCAN+rVV10": -0.19, "HSE06-D3(BJ)": -0.09, "rev-vdW-DF2": 0.05, "RPBE": 1.19}, "agreement": "The slab's 3 methods with dispersion disagree on the sign, and span 0.24 eV, or 126% of r²SCAN+rVV10's value. RPBE, without dispersion, has the opposite sign to r²SCAN+rVV10.", "zero_point_term_to_add_eV": {"r²SCAN+rVV10": -0.03}}, {"quantity": "reverse barrier", "definition": "The energy of the saddle less that of the path's end.", "eV": {"r²SCAN+rVV10": 1.32, "HSE06-D3(BJ)": 1.61, "rev-vdW-DF2": 1.43, "RPBE": 1.73}, "agreement": "The slab's 3 methods with dispersion span 0.29 eV, or 22% of r²SCAN+rVV10's value.", "zero_point_term_to_add_eV": {"r²SCAN+rVV10": -0.06}}, {"quantity": "largest rise", "definition": "Each method's own largest rise from one state to a later one, between the reactants and the products, among the states that it calculated. In r²SCAN+rVV10 it's from the path's start to the saddle.", "eV": {"r²SCAN+rVV10": 0.99, "HSE06-D3(BJ)": 0.99, "rev-vdW-DF2": 0.91, "RPBE": 1.19}, "agreement": "The slab's 3 methods with dispersion span 0.08 eV, or 8% of r²SCAN+rVV10's value.", "zero_point_term_to_add_eV": {"r²SCAN+rVV10": -0.11}}, {"quantity": "adsorption energy", "definition": "The energy of the path's start less that of the reactants apart. It's negative where the gas binds, before it reacts. Only places near the reacting sites were searched.", "eV": {"r²SCAN+rVV10": -1.19, "HSE06-D3(BJ)": -1.08, "rev-vdW-DF2": -0.86, "RPBE": 0.4}, "agreement": "The slab's 3 methods with dispersion agree on the sign, and span 0.33 eV, or 28% of r²SCAN+rVV10's value. RPBE, without dispersion, has the opposite sign to r²SCAN+rVV10.", "zero_point_term_to_add_eV": {"r²SCAN+rVV10": 0.08}}, {"quantity": "reaction energy", "definition": "The energy of the products apart less that of the reactants apart. It's negative where the step releases energy. The surface after was relaxed from this path's end, and may not be in its lowest form.", "eV": {"r²SCAN+rVV10": -0.75, "HSE06-D3(BJ)": -1.0, "rev-vdW-DF2": -0.69, "RPBE": -0.2}, "agreement": "The slab's 3 methods with dispersion agree on the sign, and span 0.31 eV, or 41% of r²SCAN+rVV10's value. RPBE, without dispersion, has the same sign as r²SCAN+rVV10.", "zero_point_term_to_add_eV": {"r²SCAN+rVV10": -0.05}}, {"quantity": "reaction energy before anything leaves", "definition": "The energy of the path's end less that of the reactants apart.", "eV": {"r²SCAN+rVV10": -1.51, "HSE06-D3(BJ)": -1.71, "rev-vdW-DF2": -1.38, "RPBE": -0.54}, "agreement": "The slab's 3 methods with dispersion agree on the sign, and span 0.33 eV, or 22% of r²SCAN+rVV10's value. RPBE, without dispersion, has the same sign as r²SCAN+rVV10.", "zero_point_term_to_add_eV": {"r²SCAN+rVV10": 0.02}}, {"quantity": "desorption energy of what leaves", "definition": "The energy of the products apart less that of the path's end. It includes the surface's relaxation afterwards, and no barrier to it was searched for.", "eV": {"r²SCAN+rVV10": 0.76, "HSE06-D3(BJ)": 0.7, "rev-vdW-DF2": 0.69, "RPBE": 0.34}, "agreement": "The slab's 3 methods with dispersion agree on the sign, and span 0.07 eV, or 9% of r²SCAN+rVV10's value. RPBE, without dispersion, has the same sign as r²SCAN+rVV10.", "zero_point_term_to_add_eV": {"r²SCAN+rVV10": -0.07}}], "rate_constants": {"about": "log₁₀ of rates in s⁻¹ over one saddle at one site, by harmonic transition-state theory. Each takes its method's energies, and r²SCAN+rVV10's quantum vibrations of the atoms that the zero-point terms cover, with those under 50 cm⁻¹ raised to that. The spread is that of the methods with dispersion. It isn't the whole error, since tunnelling, other paths, anharmonic motion and the other atoms' entropy are left out. None is given where a barrier is too low for the theory, or from a molecule that the method binds by under 3kT. They haven't been checked against measurements, and aren't rates of growth or etching.", "tables": [{"of": "From the gas over the saddle. It's for a free site and an ideal gas at 1 Torr, and holds while adsorbed molecules mostly desorb again. None is given where they would mostly fill the site.", "rates": [{"celsius": 100, "log10_per_second": {"r²SCAN+rVV10": null, "HSE06-D3(BJ)": null, "rev-vdW-DF2": -0.5, "RPBE": -16.0}}, {"celsius": 200, "log10_per_second": {"r²SCAN+rVV10": 2.1, "HSE06-D3(BJ)": 1.0, "rev-vdW-DF2": -0.4, "RPBE": -12.6}, "spread_in_decades": 2.5}, {"celsius": 300, "log10_per_second": {"r²SCAN+rVV10": 1.8, "HSE06-D3(BJ)": 0.9, "rev-vdW-DF2": -0.3, "RPBE": -10.4}, "spread_in_decades": 2.1}, {"celsius": 400, "log10_per_second": {"r²SCAN+rVV10": 1.5, "HSE06-D3(BJ)": 0.8, "rev-vdW-DF2": -0.3, "RPBE": -8.9}, "spread_in_decades": 1.8}]}, {"of": "From the path's start over the saddle. The molecule can desorb instead, so this doesn't rank gases by how readily they react.", "rates": [{"celsius": 100, "log10_per_second": {"r²SCAN+rVV10": 1.0, "HSE06-D3(BJ)": 1.0, "rev-vdW-DF2": 2.1, "RPBE": null}, "spread_in_decades": 1.1}, {"celsius": 200, "log10_per_second": {"r²SCAN+rVV10": 3.6, "HSE06-D3(BJ)": 3.6, "rev-vdW-DF2": 4.5, "RPBE": null}, "spread_in_decades": 0.9}, {"celsius": 300, "log10_per_second": {"r²SCAN+rVV10": 5.3, "HSE06-D3(BJ)": 5.3, "rev-vdW-DF2": 6.1, "RPBE": null}, "spread_in_decades": 0.8}, {"celsius": 400, "log10_per_second": {"r²SCAN+rVV10": 6.5, "HSE06-D3(BJ)": 6.5, "rev-vdW-DF2": 7.2, "RPBE": null}, "spread_in_decades": 0.7}]}, {"of": "Backwards from the path's end over the saddle. The molecule can desorb instead, so this doesn't rank gases by how readily they react.", "rates": [{"celsius": 100, "log10_per_second": {"r²SCAN+rVV10": -5.1, "HSE06-D3(BJ)": -9.1, "rev-vdW-DF2": -6.6, "RPBE": -10.7}, "spread_in_decades": 4.0}, {"celsius": 200, "log10_per_second": {"r²SCAN+rVV10": -1.5, "HSE06-D3(BJ)": -4.7, "rev-vdW-DF2": -2.7, "RPBE": -5.9}, "spread_in_decades": 3.2}, {"celsius": 300, "log10_per_second": {"r²SCAN+rVV10": 0.8, "HSE06-D3(BJ)": -1.8, "rev-vdW-DF2": -0.2, "RPBE": -2.8}, "spread_in_decades": 2.6}, {"celsius": 400, "log10_per_second": {"r²SCAN+rVV10": 2.4, "HSE06-D3(BJ)": 0.2, "rev-vdW-DF2": 1.6, "RPBE": -0.7}, "spread_in_decades": 2.2}]}]}, "notes": ["A separate search over sites and conformers found no product of this equation alone that lies more than 0.05 eV below this path's."], "states": {"about": "All of these are r²SCAN+rVV10's, unless a key names another method. An atom's number is its place in the cell, and a bonded neighbour is any atom within about 1.3 times the sum of the covalent radii, which at a saddle can be a mere contact. Energies count from the surface before the step, with any arriving gas far away. An imaginary wavenumber is from DFT's curvature along a direction that the optimiser's model gave, so its size is a lower limit. Stiff vibrations are the harmonic ones above 1300 cm⁻¹, of the atoms around the reacting bonds alone. A slab's gap and edges are those of the whole thin slab at its k-points, surface states and underside included, so they aren't the material's own. Those points omit Γ, so they can overstate even the slab's gap, and serve only to compare states. Where a molecule has no bound empty level, its LUMO is a state of its box. The dipole is the whole cell's, and is positive where its positive end is on top.", "in_order": [{"state": "the surface before the step", "is": "a minimum", "lengths_Å": {"O65–H66": 0.96}, "stiff_vibrations_per_cm": [3814, 3815], "bonded_neighbours_Å": {"O61": "H62 0.96, Ga49 1.81", "O65": "H66 0.96, Ga51 1.81", "H66": "O65 0.96"}, "bader_charges_e": {"O61": -1.23, "O65": -1.22, "H66": 0.57}, "gap_eV": {"r²SCAN+rVV10": 2.64, "HSE06-D3(BJ)": 3.11}, "band_edges_from_the_vacuum_eV": {"r²SCAN+rVV10": {"highest_filled": -5.56, "lowest_empty": -2.92}, "HSE06-D3(BJ)": {"highest_filled": -5.82, "lowest_empty": -2.71}}, "dipole_e_Å": 0.0}, {"state": "the arriving gas", "is": "a molecule of WF₆", "lengths_Å": {"W97–F99": 1.84}, "bonded_neighbours_Å": {"W97": "F103 1.84, F102 1.84, F101 1.84, F98 1.84, F99 1.84, F100 1.84", "F99": "W97 1.84"}, "bader_charges_e": {"W97": 3.51, "F99": -0.58}, "homo_lumo_gap_eV": {"r²SCAN+rVV10": 5.94, "HSE06-D3(BJ)": 7.39}}, {"state": "the path's start", "is": "a minimum", "energy_eV": -1.19, "lengths_Å": {"H66–F99": 2.17, "W97–O65": 2.02, "O65–H66": 1.02, "W97–O61": 4.31, "W97–F99": 1.88}, "stiff_vibrations_per_cm": [1344, 2686, 3767], "bonded_neighbours_Å": {"O61": "H62 0.97, Ga49 1.80", "O65": "H66 1.02, Ga51 1.94, W97 2.02", "H66": "O65 1.02", "W97": "F100 1.85, F101 1.86, F102 1.87, F99 1.88, F98 1.89, F103 1.99, O65 2.02", "F99": "W97 1.88"}, "bader_charges_e": {"O61": -1.23, "O65": -1.22, "H66": 0.66, "W97": 3.45, "F99": -0.61, "sum over the atoms from the gas": -0.34}, "gap_eV": {"r²SCAN+rVV10": 1.37, "HSE06-D3(BJ)": 1.91}, "dipole_e_Å": -0.42, "other_bonds_since_the_reactants": "Ga51–F103 formed"}, {"state": "the saddle", "is": "a saddle", "energy_eV": -0.19, "lengths_Å": {"H66–F99": 1.09, "W97–O65": 1.92, "O65–H66": 1.32, "W97–O61": 4.3, "W97–F99": 2.16}, "angles_deg": {"O65–H66–F99": 128, "W97–F99–H66": 81, "H66–O65–W97": 87, "F99–W97–O65": 64}, "imaginary_wavenumber_per_cm": 726, "stiff_vibrations_per_cm": [1901, 3795], "bonded_neighbours_Å": {"O61": "H62 0.96, Ga49 1.81", "O65": "Ga51 1.91, W97 1.92", "H66": "F99 1.09", "W97": "F101 1.85, F100 1.85, F102 1.86, F98 1.87, F103 1.93, F99 2.16, O65 1.92", "F99": "H66 1.09, W97 2.16"}, "bader_charges_e": {"O61": -1.23, "O65": -1.16, "H66": 0.7, "W97": 3.41, "F99": -0.69}, "gap_eV": {"r²SCAN+rVV10": 0.95, "HSE06-D3(BJ)": 1.51}, "dipole_e_Å": -0.43}, {"state": "the path's end", "is": "a minimum", "energy_eV": -1.51, "lengths_Å": {"H66–F99": 0.98, "W97–O65": 1.79, "O65–H66": 4.27, "W97–O61": 4.67, "W97–F99": 4.54}, "stiff_vibrations_per_cm": [2841, 3770], "bonded_neighbours_Å": {"O61": "H62 0.96, Ga49 1.82", "O65": "W97 1.79, Ga51 1.89", "H66": "F99 0.98", "W97": "O65 1.79, F100 1.84, F101 1.86, F102 1.87, F98 1.87, F103 1.89", "F99": "H66 0.98"}, "bader_charges_e": {"O61": -1.25, "O65": -1.1, "H66": 0.73, "W97": 3.42, "F99": -0.8}, "gap_eV": {"r²SCAN+rVV10": 1.53, "HSE06-D3(BJ)": 2.11}, "dipole_e_Å": -0.57}, {"state": "the surface after the step", "is": "a minimum", "lengths_Å": {"W97–O65": 1.79, "W97–O61": 4.65}, "stiff_vibrations_per_cm": [3769], "bonded_neighbours_Å": {"O61": "H62 0.96, Ga49 1.81", "O65": "W97 1.79, Ga51 1.89", "W97": "O65 1.79, F100 1.84, F101 1.85, F98 1.87, F102 1.87, F103 1.89"}, "bader_charges_e": {"O61": -1.25, "O65": -1.1, "W97": 3.41}, "gap_eV": {"r²SCAN+rVV10": 1.52, "HSE06-D3(BJ)": 2.1}, "band_edges_from_the_vacuum_eV": {"r²SCAN+rVV10": {"highest_filled": -6.25, "lowest_empty": -4.74}, "HSE06-D3(BJ)": {"highest_filled": -6.53, "lowest_empty": -4.43}}, "dipole_e_Å": -0.52}, {"state": "the leaving gas", "is": "a molecule of HF", "lengths_Å": {"H66–F99": 0.92}, "stiff_vibrations_per_cm": [4094], "bonded_neighbours_Å": {"H66": "F99 0.92", "F99": "H66 0.92"}, "bader_charges_e": {"H66": 0.72, "F99": -0.72}, "homo_lumo_gap_eV": {"r²SCAN+rVV10": 9.73, "HSE06-D3(BJ)": 10.74}}]}, "structures": {"about": "Positions in Å of the reacting groups and the atoms that hold them, with the vacuum along +z. The slab is periodic in its plane, so two bonded atoms may be printed a cell apart. The minima and saddles are r²SCAN+rVV10's.", "the path's start": "Ga49 4.00 11.25 16.14; Ga51 8.06 11.29 15.99; O61 3.64 10.17 17.53; H62 4.42 9.88 18.02; O65 8.85 10.34 17.48; H66 9.86 10.33 17.60; W97 7.67 9.72 19.00; F98 5.89 9.17 19.35; F99 9.45 9.55 19.58; F100 7.56 9.71 20.85; F101 7.30 11.54 19.16; F102 7.88 7.94 18.51; F103 6.64 9.93 17.32", "the saddle": "Ga49 3.93 11.27 16.12; Ga51 8.05 11.35 15.95; O61 3.45 10.25 17.53; H62 4.19 9.90 18.03; O65 8.57 10.40 17.53; H66 9.59 10.29 18.36; W97 7.47 9.78 18.98; F98 5.75 9.30 19.54; F99 9.58 9.97 19.40; F100 7.77 9.42 20.77; F101 7.16 11.54 19.44; F102 7.87 8.00 18.59; F103 6.32 9.88 17.43", "the path's end": "Ga49 3.91 11.31 16.06; Ga51 8.01 11.33 15.90; O61 3.42 10.28 17.47; H62 4.13 10.02 18.07; O65 8.03 10.20 17.40; H66 12.05 8.91 18.05; W97 7.75 9.75 19.12; F98 7.35 9.36 20.90; F99 11.88 8.00 18.38; F100 9.53 9.84 19.57; F101 7.48 11.53 19.57; F102 7.92 7.92 18.80; F103 5.89 9.57 18.81"}, "run_times": ["search for the step's paths with the learned potential PET-MAD and D3(BJ) (103 atoms): 5,407 s on 16 vCPUs (AMD EPYC).", "first guesses at the step's saddles with the learned potential PET-MAD and D3(BJ) (103 atoms): 337 s on 16 vCPUs (AMD EPYC).", "searches for saddles and their ends with a learned potential, and not DFT, 3 runs (103 atoms): 20 to 340 s each on one shared H100.", "turning groups about their bonds, with no energies: 2 s on 4 vCPUs (AMD EPYC).", "relaxations with a learned potential, and not DFT, 2 runs (101 to 103 atoms): 42 to 45 s each on one shared H100.", "checks of the proposed structures with the learned potential PET-MAD and D3(BJ), 2 runs (103 atoms): 23 to 1,956 s each on 8 vCPUs (AMD EPYC, Intel Xeon).", "r²SCAN+rVV10 relaxation in our DFT code, with the learned potential PET-MAD choosing the steps, 11 runs (96 to 103 atoms): 87 to 526 s each on 16 vCPUs (AMD EPYC, Intel Xeon).", "r²SCAN+rVV10 single point in our DFT code, with a search for lower electronic states, 14 runs (96 to 103 atoms): 170 to 838 s each on 16 vCPUs (AMD EPYC, Intel Xeon).", "r²SCAN+rVV10 relaxation of a molecule in our DFT code, with the learned potential PET-MAD choosing the steps, 2 runs (2 to 7 atoms): 17 to 19 s each on 8 vCPUs (AMD EPYC).", "r²SCAN+rVV10 single point of a molecule in our DFT code, with a search for lower electronic states, 2 runs (2 to 7 atoms): 26 to 31 s each on 8 vCPUs (AMD EPYC, AMD EPYC 9755).", "r²SCAN+rVV10 search for saddles and their ends in our DFT code, with the learned potential PET-MAD choosing the steps (103 atoms): 3,711 s on 16 vCPUs (Intel Xeon).", "search for the lowest product with the learned potential PET-MAD and D3(BJ) (103 atoms): 470 s on 16 vCPUs (AMD EPYC).", "rev-vdW-DF2 single point of a molecule in our DFT code, with a search for lower electronic states, 2 runs (2 to 7 atoms): 14 to 15 s each on 8 vCPUs (AMD EPYC, AMD EPYC 9755).", "RPBE single point of a molecule in our DFT code, with a search for lower electronic states, 2 runs (2 to 7 atoms): 7 to 11 s each on 8 vCPUs (AMD EPYC).", "HSE06-D3(BJ) single point of a molecule in our DFT code, with a search for lower electronic states (7 atoms): 12 s on one H200.", "HSE06-D3(BJ) single point of a molecule in our DFT code, with a search for lower electronic states (2 atoms): 15 s on 8 vCPUs (AMD EPYC 9755).", "rev-vdW-DF2 single point in our DFT code, with a search for lower electronic states (96 atoms): 129 s on 16 vCPUs (Intel Xeon).", "RPBE single point in our DFT code, with a search for lower electronic states (96 atoms): 168 s on 16 vCPUs (AMD EPYC).", "HSE06-D3(BJ) single point in our DFT code, with a search for lower electronic states (96 atoms): 31 s on one H100.", "rev-vdW-DF2 single points on 4 structures in our DFT code, with a search for lower electronic states (103 atoms): 2,044 s on 16 vCPUs (Intel Xeon).", "RPBE single points on 4 structures in our DFT code, with a search for lower electronic states (103 atoms): 1,686 s on 16 vCPUs (Intel Xeon).", "HSE06-D3(BJ) single points on 4 structures in our DFT code, with a search for lower electronic states (103 atoms): 121 s on one H100.", "r²SCAN+rVV10 force constants by finite differences in our DFT code, 5 runs (96 to 103 atoms): 1,969 to 4,241 s each on 16 vCPUs (AMD EPYC, Intel Xeon).", "r²SCAN+rVV10 force constants by finite differences in our DFT code, 2 runs (2 to 7 atoms): 43 to 131 s each on 8 vCPUs (AMD EPYC, AMD EPYC 9755)."]}